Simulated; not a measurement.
{"formula": "Fe3Co4Ir", "space_group": "P4/mmm", "property": "electric field gradients and quadrupole couplings", "method": {"name": "r²SCAN", "program": "dft", "known_error": "These runs use the DFT code's usual PAW data, as the ground state did."}, "notes": ["The gradients are for atoms at rest. Vzz is the tensor's principal value of largest size. A coupling is the size of eQVzz/h, for the isotope's tabulated quadrupole moment Q (Stone, IAEA, INDC(NDS)-0833, 2021). A site's number counts its element's sites in the structure's order.", "Spin–orbit coupling is left out, which can move the gradients at and beside Ir. In our tests it moved some heavy elements' by next to nothing, and Bi's in Bi₂Se₃ by over half.", "The gradients are those of the magnetic state, whose order, uneven filling of the orbitals or slight distortion can give a site a gradient or an asymmetry that the structure's symmetry forbids. Where it makes a site's atoms differ, the largest is given. An NQR line leaves out the hyperfine field of that order, which would split it.", "The remaining notes are on the crystal's structure and ground state.", "r²SCAN puts the magnetic metals Cr, Fe and Co too low in energy beside many of their compounds, so one that has been made can seem unstable, most of all where that element is among its competing phases.", "The magnetic orders were compared without spin–orbit coupling, which is strong on Ir, and can change which is lowest.", "r²SCAN can give a metal moments that are too large, or that the real one lacks, and can choose the wrong order."], "caution": "Some of these results are doubtful; see the notes after them.", "values": {"sites": {"Fe1": {"Vzz_1e21_V_per_m2": 0.25, "asymmetry": 0.0}, "Fe2": {"Vzz_1e21_V_per_m2": 0.18, "asymmetry": 0.0}, "Fe3": {"Vzz_1e21_V_per_m2": 0.58, "asymmetry": 0.0}, "Co": {"Vzz_1e21_V_per_m2": -0.6, "asymmetry": 0.13, "isotope": "59Co", "quadrupole_coupling_size_MHz": 6.12, "highest_NQR_line_MHz": 1.31}, "Ir": {"Vzz_1e21_V_per_m2": 1.99, "asymmetry": 0.0, "Vzz_axis": "along c", "isotope": "191Ir", "quadrupole_coupling_size_MHz": 39.3, "highest_NQR_line_MHz": 19.7}}}, "structure": {"cell": {"a": 4.011, "c": 5.885}, "sites": [["Fe", "1a", 0, 0, 0], ["Fe", "1b", 0, 0, 0.5], ["Fe", "1c", 0.5, 0.5, 0], ["Co", "4i", 0, 0.5, 0.2388], ["Ir", "1d", 0.5, 0.5, 0.5]], "relaxed_in": "r²SCAN", "starting_structure": "a calculated one from the Alexandria database"}, "ground_state": {"method": "r²SCAN", "program": "dft", "energy_above_hull_meV_per_atom": 26, "magnetic_order": "ferromagnetic"}, "notes_on_the_results": {"notes": ["By Löwdin's projections in the DFT code, Ir's d orbitals hold 8.14 electrons, and dxy + dx²−y² − (dxz + dyz)/2 − dz² is +0.03, with z along the axis of Vzz. These counts move charge from anions to cations, so they compare only between sites with like neighbours, and to about 0.03 electron. A positive imbalance makes Vzz more positive, but uneven p orbitals, which aren't counted, often outweigh it.", "The gradient at Ir is less sure than the known error says.", "At Fe1, Fe2, Fe3 and Co, a coarser mesh of k-points may change the gradient by up to a quarter, or by 0.04 × 10²¹ V/m² where it is small."]}, "run_times": {"this_property": ["r²SCAN single point with electric field gradients (8 atoms, 4,050 k-points, spin-polarised): 54 s on 16 vCPUs (Intel Xeon).", "r²SCAN single point with electric field gradients on a coarser k-mesh as a check (8 atoms, 1,936 k-points, spin-polarised): 2.8 min on 4 vCPUs (Intel Xeon).", "r²SCAN single point (8 atoms, 864 k-points, spin-polarised): 2.2 min on 4 vCPUs (Intel Xeon).", "Together these used 34 vCPU-minutes."]}}